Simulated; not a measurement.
{"formula": "BaSnF6", "space_group": "R-3", "property": "lattice thermal conductivity", "of": {"temperature_K": 300}, "method": {"name": "the phonons' Boltzmann equation with three-phonon, four-phonon and isotope scattering, and wave-like tunnelling between branches, on forces from r²SCAN", "program": "The DFT code, phono3py 4.13 and FourPhonon 1.3, with our own scripts for the force constants", "known_error": "In our test of r²SCAN near 300 K on 44 crystals that are bonded in three dimensions, it lay typically 13% above single crystals' measured values and 50% above polycrystals', and one in ten was off by a factor of 2."}, "notes": ["The crystal is taken as perfectly ordered, and any mixing of its elements on one kind of site, as in a solid solution, would usually lower the conductivity, and greatly if their masses differ widely.", "The conductivity is a mean over directions, for the perfect lattice as it is at 0 K, whether or not that survives to this temperature.", "The force constants were fitted to the forces in 170 randomly displaced supercells, with Born charges found by perturbation theory with r²SCAN.", "The strongest bonds set the cubic forces' share, which says little of a loosely held atom.", "The carriers' medians are weighted by the heat that each mode carries, and that of the free path needn't be the product of the other two. These medians follow whichever modes still carry the heat, so more scattering can raise them.", "Branches are counted from the lowest at each wavevector.", "The phonons' mesh has 1,029 wavevectors, and a listed mode's share of the heat is that of all its equivalent wavevectors together. The modes nearest Γ also stand for the longer waves that the mesh misses, so their shares, and those of the lowest frequencies, depend on the mesh. The four-phonon rates are sampled at random, so the lifetime and share of a mode that is scattered mostly that way can be far off.", "Tunnelling between branches is in the conductivity, and is left out of the shares of the heat and of the medians.", "The grains' walls are taken to scatter every phonon. The values by axis within one grain have the bulk crystal's tunnelling.", "Wavevectors q are in the reciprocal axes of the conventional cell.", "The values leave out spin–orbit coupling.", "The remaining notes are on the crystal's structure and ground state.", "The gap of a halide in r²SCAN is typically 25 to 35% too narrow, by our tests."], "values": {"conductivity_W_per_m_K": 2.0, "conductivity_by_axis_W_per_m_K": {"a": 1.8, "b": 1.8, "c": 2.4}, "isotopically_pure_conductivity_W_per_m_K": 2.0, "conductivity_in_100_nm_grains_W_per_m_K": 1.8, "conductivity_by_axis_within_one_100_nm_grain_W_per_m_K": {"a": 1.6, "b": 1.6, "c": 2.2}, "frequency_below_which_heat_is_carried_in_100_nm_grains_cm-1": {"50%": 65, "90%": 241}, "percent_of_heat_by_the_lowest_three_branches_in_100_nm_grains": 69, "lattice_thermal_diffusivity_mm2_per_s": 0.81, "isochoric_heat_capacity_MJ_per_m3_K": 2.42, "heat_carriers": {"median_free_path_nm": 6.0, "median_speed_km_per_s": 1.9, "median_lifetime_ps": 2.9, "percent_of_heat_capacity_that_carries_half_the_heat": 3.4}, "frequency_below_which_heat_is_carried_cm-1": {"50%": 62, "90%": 234}, "percent_of_heat_by_frequency_cm-1": {"0 to 50": 34, "50 to 100": 44, "100 to 150": 8, "150 to 200": 3, "200 to 250": 3, "250 to 300": 4, "over 300": 4}, "percent_of_heat_by_branch": {"1": 25, "2": 23, "3": 23, "4": 5, "5": 2, "6": 2, "7 to 24": 19}, "modes_that_carry_the_most_heat": [{"branch": 3, "at": "q = (1/7, 0, 0)", "equivalent_wavevectors": 6, "frequency_cm-1": 29, "speed_km_per_s": 3.8, "lifetime_ps": 8.0, "percent_of_heat": 2.6}, {"branch": 1, "at": "q = (1/7, 0, 0)", "equivalent_wavevectors": 6, "frequency_cm-1": 13, "speed_km_per_s": 1.7, "lifetime_ps": 31, "percent_of_heat": 2.1}, {"branch": 2, "at": "q = (1/7, 0, 0)", "equivalent_wavevectors": 6, "frequency_cm-1": 18, "speed_km_per_s": 2.4, "lifetime_ps": 13, "percent_of_heat": 1.8}, {"branch": 3, "at": "q = (1/7, 0, 1/7)", "equivalent_wavevectors": 6, "frequency_cm-1": 35, "speed_km_per_s": 3.6, "lifetime_ps": 7.2, "percent_of_heat": 1.7}, {"branch": 3, "at": "q = (0, 1/7, 1/7)", "equivalent_wavevectors": 6, "frequency_cm-1": 36, "speed_km_per_s": 3.5, "lifetime_ps": 5.7, "percent_of_heat": 1.3}, {"branch": 1, "at": "q = (0, 1/7, 1/7)", "equivalent_wavevectors": 6, "frequency_cm-1": 20, "speed_km_per_s": 2.1, "lifetime_ps": 11, "percent_of_heat": 1.0}, {"branch": 2, "at": "q = (0, 1/7, 1/7)", "equivalent_wavevectors": 6, "frequency_cm-1": 27, "speed_km_per_s": 2.7, "lifetime_ps": 7.0, "percent_of_heat": 0.9}, {"branch": 1, "at": "q = (1/7, 0, 1/7)", "equivalent_wavevectors": 6, "frequency_cm-1": 22, "speed_km_per_s": 2.3, "lifetime_ps": 9.6, "percent_of_heat": 0.9}], "heat_capacity_weighted_anharmonic_linewidth_percent_of_frequency": 3.8, "cubic_forces_at_classical_thermal_displacements_percent_of_harmonic": 19, "four_phonon_percent_of_heat_carrying_phonons_scattering": 16, "tunnelling_percent_of_conductivity": 13}, "structure": {"cell": {"a": 7.407, "c": 7.383}, "sites": [["Ba", "3a", 0, 0, 0], ["Sn", "3b", 0, 0, 0.5], ["F", "18f", 0.0669, 0.2346, 0.6657]], "relaxed_in": "r²SCAN", "starting_structure": "a calculated one from the Materials Project"}, "ground_state": {"method": "r²SCAN", "program": "dft", "energy_above_hull_meV_per_atom": 0, "magnetic_order": "none"}, "notes_on_the_results": {"notes": ["The conductivity would be 19% higher without four-phonon scattering, and unchanged in the relaxation-time approximation.", "Our own correction for the longest sound waves, which phono3py's mesh samples poorly, gives 6% of the conductivity.", "Tunnelling isn't calculated again for the mean values without four-phonon scattering, with one isotope of each element and in grains, but is held at 0.26 W/(m K).", "By the fitted force constants, the lowest optical mode at Γ is 97 cm⁻¹, moving the atoms mostly perpendicular to c, with 62% of its kinetic energy on Ba, 21% on F and 17% on Sn; and the lowest mode of the waves that double the cell, at q = (0, 1/2, 1), is 54 cm⁻¹, moving the atoms mostly along c, with 51% of its kinetic energy on Ba, 29% on Sn and 20% on F.", "A separate calculation of its harmonic spectrum, by frozen waves, found no imaginary mode at its own wavevectors."]}, "run_times": {"this_property": ["Drawing of randomly displaced supercells: 2 s on 4 vCPUs (AMD EPYC).", "r²SCAN single point, 162 runs: from 7 s (24 atoms, 2×2×2 k-mesh) to 20 s (40 atoms, 9 k-points) on 4 vCPUs (AMD EPYC), summing to 35 min.", "r²SCAN single point, 12 runs (40 atoms, 12 k-points): 8 to 11 s each on 16 vCPUs (AMD EPYC), summing to 1.8 min.", "r²SCAN DFPT permittivity and Born charges with their ground state (8 atoms, 81 k-points, further k-points of its own for the field's response): 6 s on 16 vCPUs (AMD EPYC).", "phono3py and FourPhonon, phonon Boltzmann transport with three-phonon scattering and randomly sampled four-phonon processes, after a fit of force constants to given forces (8 atoms, 1,029 three-phonon q-points): 2.7 min on 16 vCPUs (AMD EPYC).", "Together these used 3.6 vCPU-hours."]}}